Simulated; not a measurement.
{"formula": "Sc4RhIr", "space_group": "C2/c", "property": "Mössbauer parameters", "of": {"nucleus": "193Ir"}, "method": {"name": "r²SCAN", "program": "dft", "known_error": "These runs use the DFT code's usual PAW data, as the ground state did."}, "notes": ["The hyperfine field rests on the calculated magnetic order, leaves out its orbital and dipolar parts, which can be as large, and isn't given as a value. It has hardly been tested at this nucleus, and may be several times off.", "Spin–orbit coupling is left out, which can move the gradients at and beside Ir. In our tests it moved some heavy elements' by next to nothing, and Bi's in Bi₂Se₃ by over half.", "The gradients are those of the magnetic state, whose order, uneven filling of the orbitals or slight distortion can give a site a gradient or an asymmetry that the structure's symmetry forbids."], "caution": "The crystal's structure or ground state is in some doubt; see the notes after the results.", "structure": {"cell": {"a": 8.385, "b": 12.187, "c": 5.823, "beta": 124.13}, "sites": [["Sc", "8f", 0.1331, 0.1811, 0.101], ["Sc", "8f", 0.1924, 0.4387, 0.2702], ["Rh", "4e", 0, 0.9999, 0.25], ["Ir", "4e", 0, 0.6368, 0.25]], "relaxed_in": "r²SCAN", "starting_structure": "a calculated one from the Alexandria database"}, "values": {"sites": {"Ir": {"isomer_shift_mm_per_s": 2.78, "quadrupole_splitting_mm_per_s": 2.21, "Vzz_1e21_V_per_m2": 13.6, "asymmetry": 0.57, "Vzz_axis": "at 29° to its shortest bond (to Sc)", "contact_hyperfine_field_T": null}}}, "ground_state": {"method": "r²SCAN", "program": "dft", "energy_above_hull_meV_per_atom": 78, "magnetic_order": "ferromagnetic", "kind_of_order_is_decided_in_this_method": false}, "notes_on_the_results": {"notes": ["The parameters are for atoms at rest. Velocities are for the γ ray of 73 keV. The splitting has the sign of eQVzz, for the ground level's tabulated quadrupole moment Q of +751 mb (Stone, IAEA, INDC(NDS)-0833, 2021).", "At Ir the calculation gives a contact hyperfine field of +5.5 T, counted as positive along the crystal's net spin moment.", "By Löwdin's projections in the DFT code, Ir's d orbitals hold 8.18 electrons, and dxy + dx²−y² − (dxz + dyz)/2 − dz² is +0.01, with z along the axis of Vzz. These counts move charge from anions to cations, so they compare only between sites with like neighbours, and to about 0.03 electron. A positive imbalance makes Vzz more positive, but uneven p orbitals, which aren't counted, often outweigh it.", "The isomer shift is against Ir metal, from the density at the nucleus by a straight line that is fitted to the measured shifts of 7 sites. So few sites make the known error itself unsure, and five of them are complex ions, which we calculated in salts of our own choice.", "The remaining notes are on the crystal's structure and ground state.", "The magnetic order is undecided, since the lowest states are too close to rank with confidence. DFT often gives a metal weak moments that the real one lacks, so this one's may not be real."]}, "run_times": {"this_property": ["r²SCAN single point with electric field gradients (12 atoms, 792 k-points, spin-polarised): 6.9 min on 16 vCPUs (Intel Xeon).", "r²SCAN single point with electric field gradients on a coarser k-mesh as a check (12 atoms, 360 k-points, spin-polarised): 2.6 min on 16 vCPUs (Intel Xeon).", "r²SCAN single point (12 atoms, 360 k-points, spin-polarised): 80 s on 16 vCPUs (Intel Xeon).", "Together these used 2.9 vCPU-hours."]}}